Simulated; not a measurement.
{"formula": "Tc2As3", "space_group": "P-1", "property": "Bader charges", "method": {"name": "r²SCAN, with Bader's analysis of the density", "program": "our DFT code", "known_error": "In our tests on over 100 crystals, our DFT code's and VASP's mean charges of an element differed by 0.01 e in the median, and by about 0.3 e at most, in perchlorates, where our DFT code's match a calculation with all the electrons."}, "notes": ["A Bader charge is not an oxidation state: in a salt it's usually smaller, and in an alloy it also counts how the atoms share the space.", "Our own script averages the atoms' charges, and gives any maximum of the density on a bond between two like atoms of a non-metal or metalloid to those atoms.", "Electrons between the atoms, as in an electride, count as an atom's unless the density has a maximum there."], "values": {"mean_charges_e": {"Tc": 0.32, "As": -0.21}, "mean_basin_volumes_Å3": {"Tc": 14.8, "As": 17.7}}, "structure": {"cell": {"a": 6.653, "b": 6.635, "c": 8.006, "alpha": 95.53, "beta": 101.72, "gamma": 104.57}, "sites": [["Tc", "2i", 0.0302, 0.3634, 0.3649], ["Tc", "2i", 0.1314, 0.0726, 0.8662], ["Tc", "2i", 0.4145, 0.9246, 0.1426], ["Tc", "2i", 0.4102, 0.6254, 0.6251], ["As", "2i", 0.0453, 0.7069, 0.9641], ["As", "2i", 0.128, 0.3468, 0.6789], ["As", "2i", 0.2369, 0.0924, 0.3486], ["As", "2i", 0.2645, 0.935, 0.6156], ["As", "2i", 0.3589, 0.6264, 0.315], ["As", "2i", 0.4668, 0.3085, 0.0486]], "relaxed_in": "r²SCAN", "starting_structure": "a measured one from the Crystallography Open Database"}, "ground_state": {"method": "r²SCAN", "program": "our DFT code", "energy_above_hull_meV_per_atom": 0, "magnetic_order": "none"}, "notes_on_the_results": {"notes": ["The remaining notes are on the crystal's structure and ground state.", "An estimate puts this formula's other structure higher. It rests on a stored DFT result in VASP's r²SCAN, shifted by a fit to the scale of our DFT code's r²SCAN. Only the shift depends on a structure that a learned potential relaxed."]}, "run_times": {"this_property": ["Our DFT code, r²SCAN single point with Bader charges (20 atoms, 288 k-points): 87 s on 16 vCPUs (AMD EPYC)."]}}